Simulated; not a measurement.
{"title": "Co-reactant's ligand exchange, on amorphous SiO₂ with 4.1 OH per nm²: first SiMe₂(OMe)₂ binds at O–H and loses OMe as MeOH; and in this step H₂O replaces the grafted group's OMe with OH, releasing MeOH", "sort": "co-reactant's ligand exchange", "process": "Steps of this sort occur in a co-reactant's half-cycle of atomic layer deposition. These molecules and this surface are one of many combinations that were calculated for comparison, and need not be a working process.", "equation": "O–SiMe₂(OMe)* + H₂O → O–SiMe₂(OH)* + MeOH", "notation": "A star marks what is bound to the surface. The atoms before a grafted atom count the surface's hydrogens that its ligands have taken, and it may be bonded to more. Me is methyl and OMe is methoxo.", "surface": "amorphous SiO₂ with 4.1 OH per nm², carrying the product of O–H* + SiMe₂(OMe)₂ → O–SiMe₂(OMe)* + MeOH. Its Si atom is bonded to one O of the face's own", "molecules": ["SiMe₂(OMe)₂, dimethoxydimethylsilane", "H₂O, water", "MeOH, methanol"], "series": [{"series": "on several surfaces: first SiMe₂(OMe)₂ binds at X–H and loses OMe as MeOH; and in this step H₂O replaces the grafted group's OMe with OH, releasing MeOH", "what_changes": "the surface", "here": "amorphous SiO₂ with 4.1 OH per nm²"}, {"series": "on amorphous SiO₂ with 4.1 OH per nm²: first SiMe₂L₂ binds at O–H and loses L as HL; and in this step H₂O replaces the grafted group's L with OH, releasing HL", "what_changes": "the ligand L", "here": "OMe"}, {"series": "on amorphous SiO₂ with 4.1 OH per nm²: first a precursor of Si binds at O–H and loses OMe as MeOH; and in this step H₂O replaces the grafted group's OMe with OH, releasing MeOH", "what_changes": "the rest of the precursor", "here": "SiMe₂(OMe)₂"}], "method": {"slab": "The slab was cut from a glass that the learned potential PET-MAD-S 1.6 quenched from the melt, and that r²SCAN+rVV10 relaxed to zero stress. Its lower part is held, and the cut bonds there are capped with H or OH. That potential chose which silanols to condense, and annealed the top, and r²SCAN+rVV10 then chose among several forms. This is one patch of 1.5 nm² of one glass, whose sites differ from each other and from other patches'. It has strained small rings, and hollows about 5 Å deep. For this record DFT relaxed all but the 34 held atoms of the slab's 114 (Si₃₀C₃H₂₀O₆₁), in a periodic cell of 12.05 by 12.04 Å at 91° (1.45 nm²) that is 25 Å high. Any DFT that went into making the slab beforehand, as for its lattice constants, was done in our DFT code, another plane-wave PAW code.", "dft": "Plane-wave PAW DFT in VASP 6.6.1, with a cutoff of 500 eV, the Γ point alone, Gaussian smearing of 0.01 eV and a dipole correction. Each gas is one molecule in a box, at the same cutoff. The PAW datasets are VASP's C_GW_new, H_GW, O_GW_new and Si, whose projectors are applied in real space on slabs. Structures were converged on r²SCAN+rVV10's own forces, to 0.03 eV/Å unless a doubt says otherwise, by our optimiser, in which a learned potential only chooses the next point. Each energy is then a single point from a fresh start, with its total moment held at a whole number. Where a closed shell on a slab had orbitals that polarise easily, or a narrow gap, a start with opposed moments was tried too, and a triplet if that won, if the gap was narrow or, in r²SCAN+rVV10, if one atom had filled and empty levels close together. A molecule with a small gap was tried at other total moments. Other methods began from r²SCAN+rVV10's moments, and on a slab kept an open shell's total. The lowest state is given, and that search can miss a lower one. The values in HSE06-D3(BJ), rev-vdW-DF2 and RPBE are such single points on r²SCAN+rVV10's structures, and not those methods' own minima or saddles. RPBE has no dispersion term, so can put a state that dispersion binds, as it does a large adsorbed molecule, far too high. Short launches in RPBE start each run, seed its spins, and print the charges of r²SCAN+rVV10's orbitals, which they then hold still. Their energies and forces, of which VASP can warn, aren't used.", "search": "Paths were searched with the potential PET-MAD (PET-MAD-S 1.6, learned from r²SCAN without spin), with D3(BJ) added. From 2 choices of reacting atoms it relaxed 212 poses with the bonds half made, tried to climb from 32 of them to saddles, and drove the bonds from 20 other starts, and found 49 paths, repeats included. The choices were of these sorts: at the grafted Si, with the molecule's hydrogen going straight to the OMe; at the grafted Si, with the molecule's proton passed on by an OH bonded to one Si. A second learned potential made 169 further searches for saddles and relaxed 200 poses of the adsorbed gas. 6 of the lowest paths were then tried in DFT. The record gives one that runs downhill from the gas if there is one, and otherwise the lowest, preferring those without side reactions. Each saddle has a negative curvature in DFT, and was followed down on both sides. A lower path, or another reaction altogether, may exist. Any barrier between the gas and the path's start wasn't searched for in DFT.", "clusters": "A value “on a cluster” is the slab's in HSE06-D3(BJ), plus the named method's less HSE06-D3(BJ)'s on C3H16O4Si2, which is cut from each structure around the reacting atoms, with H on its 4 cut bonds. A gas is its own cluster. Those runs are PySCF's, all-electron and scalar-relativistic (X2C), with density fitting and no counterpoise correction. The functionals are in x2c-TZVPPall with added diffuse functions, and the VV10 and rVV10 terms are evaluated on densities that were converged without them. CCSD(T) is on restricted Hartree–Fock orbitals in x2c-TZVPPall, with a frozen core, and without the empty natural orbitals that MP2 and HSE06 hardly fill. MP2 adds those orbitals and the step to x2c-QZVPPall with diffuse functions, without extrapolating. Whatever the cluster leaves out, such as most of a molecule's binding by dispersion, stays the hybrid's. As a test of the cut, the change from r²SCAN+rVV10 to HSE06-D3(BJ) in the barrier differs by 0.01 eV between cluster and slab, or 1% of that value. In six other cases, ωB97M-V's values on a cluster lay a mean 0.07 eV (6%) from its values on the whole slab in our DFT code, mostly binding more, and 0.19 eV (25%) for one adsorption.", "zero_point_terms": "They are harmonic, from the vibrations of 12 atoms at and around the reacting bonds, with all the others held. Each is for r²SCAN+rVV10's own states, and needn't suit a method whose value is between others. None is given for a value whose free molecule isn't wholly among those atoms. DFT's are from central differences of 0.03 Å, which soften the turning of an X–H, so that a free H₂'s or HF's reads up to about 200i cm⁻¹. "}, "known_errors": ["This sort of step missed our check against measurements. Against 4 measured apparent activation energies, of silanes with silica's OH and of water with Al–CH₃, with zero-point terms added, r²SCAN+rVV10 was off by 0.27 eV on average (31% of their mean size), and too low in 2. On the same structures the error was 0.26 eV (30%) in HSE06-D3(BJ), 0.28 eV (33%) in rev-vdW-DF2, 0.48 eV (56%) in RPBE. Of 5 differences over 0.3 eV between those cases, r²SCAN+rVV10 had the right sign in 3, and was off by 0.45 eV (55%) on average. One reference was measured in supercritical CO₂, and one is our slope through two measured rates. No barrier of a metal precursor, or on a nitride, was checked. As a rough test of energies, one molecule's ligand exchanges in r²SCAN+rVV10 released this share of a whole cycle's measured heat, which includes the film's condensation: 72% for Al₂O₃. These checks, and any counts of repeated searches, are from calculations in our DFT code, another code. On our DFT code's structures for 81 cases, VASP's barriers and energies differed from that code's by a mean 0.016 eV in r²SCAN+rVV10 (1.4% of their mean size), by 0.009 eV or less in HSE06-D3(BJ) and RPBE (under 1%), and by 0.031 eV in rev-vdW-DF2 (3%). In the 38 quickest of 64 cases that were repeated whole, r²SCAN+rVV10's values differed by a median 0.013 eV (1%). But three of those searches ended with another path or site, and had values up to fourfold, or 1.5 eV, apart.", "In 97 random steps of this kind, searched with one potential, a second search with twice the tries found a path more than 0.1 eV lower, or one with no barrier, in 16, where barriers averaged 0.9 eV. Three slower ones hadn't ended, and neither search can find a mechanism that wasn't among its routes.", "In our DFT code, a finer k-mesh moved barriers and reaction energies by under 0.01 eV on average (under 1%), and by 0.17 eV at most.", "Energies are electronic ones, extrapolated to no smearing, with no zero-point, thermal or entropy terms and no spin–orbit coupling. They hold for this slab and coverage, and the slab's size wasn't varied for this case."], "reacting_bonds": {"site_and_mechanism": "at the grafted Si, with the molecule's proton passed on by an OH bonded to one Si", "bonds_to_form": ["Si101–O115", "H116–O99", "H100–O111"], "bonds_to_break": ["O115–H116", "O99–H100", "Si101–O111"]}, "outcome": "One saddle was found on the path.", "values": [{"quantity": "barrier", "definition": "The energy of the saddle less that of the adsorbed complex. The path itself starts 0.06 eV above the latter, and no barrier between those two was calculated.", "eV": {"r²SCAN+rVV10": 1.17, "CCSD(T) on a cluster": 1.34, "HSE06-D3(BJ)": 1.27, "rev-vdW-DF2": 1.18, "RPBE": 1.64, "ωB97M-V on a cluster": 1.29}, "agreement": "The slab's 3 methods with dispersion span 0.10 eV, or 9% of r²SCAN+rVV10's value.", "zero_point_term_to_add_eV": {"r²SCAN+rVV10": -0.04}}, {"quantity": "saddle's energy from the gas", "definition": "The energy of the saddle less that of the reactants apart. It's negative where the saddle lies below the gas's level.", "eV": {"r²SCAN+rVV10": 0.69, "CCSD(T) on a cluster": 0.93, "HSE06-D3(BJ)": 0.85, "rev-vdW-DF2": 0.76, "RPBE": 1.49, "ωB97M-V on a cluster": 0.87}, "agreement": "The slab's 3 methods with dispersion agree on the sign, and span 0.16 eV, or 23% of r²SCAN+rVV10's value. RPBE, without dispersion, has the same sign as r²SCAN+rVV10.", "zero_point_term_to_add_eV": {"r²SCAN+rVV10": 0.06}}, {"quantity": "reverse barrier", "definition": "The energy of the saddle less that of the path's end.", "eV": {"r²SCAN+rVV10": 0.93, "CCSD(T) on a cluster": 1.1, "HSE06-D3(BJ)": 1.06, "rev-vdW-DF2": 0.92, "RPBE": 1.49, "ωB97M-V on a cluster": 1.06}, "agreement": "The slab's 3 methods with dispersion span 0.14 eV, or 15% of r²SCAN+rVV10's value.", "zero_point_term_to_add_eV": {"r²SCAN+rVV10": -0.07}}, {"quantity": "adsorption energy", "definition": "The energy of the adsorbed complex less that of the reactants apart. It's negative where the gas binds, before it reacts. Only places near the reacting sites were searched.", "eV": {"r²SCAN+rVV10": -0.47, "CCSD(T) on a cluster": -0.41, "HSE06-D3(BJ)": -0.42, "rev-vdW-DF2": -0.42, "RPBE": -0.15, "ωB97M-V on a cluster": -0.41}, "agreement": "The slab's 3 methods with dispersion agree on the sign, and span 0.05 eV, or 11% of r²SCAN+rVV10's value. RPBE, without dispersion, has the same sign as r²SCAN+rVV10.", "zero_point_term_to_add_eV": {"r²SCAN+rVV10": 0.1}}, {"quantity": "reaction energy", "definition": "The energy of the products apart less that of the reactants apart. It's negative where the step releases energy. The surface after was relaxed from this path's end, and may not be in its lowest form.", "eV": {"r²SCAN+rVV10": 0.12, "CCSD(T) on a cluster": 0.16, "HSE06-D3(BJ)": 0.12, "rev-vdW-DF2": 0.17, "RPBE": 0.0, "ωB97M-V on a cluster": 0.14}, "agreement": "The slab's 3 methods with dispersion agree on the sign, and span 0.05 eV, or 42% of r²SCAN+rVV10's value."}, {"quantity": "reaction energy to the lowest product found", "definition": "The same equation's energy, to the lowest product of a separate search over sites and conformers, which a learned potential proposed and DFT relaxed. No path to that product was calculated. This case's series take this value. Its route or site, before it relaxed: at the grafted Si, with the molecule's hydrogen going straight to the OMe. In it Si101 is bonded to O92, O115, C102 and C106; O115 is bonded to H117 and Si101.", "eV": {"r²SCAN+rVV10": 0.06, "HSE06-D3(BJ)": 0.05, "rev-vdW-DF2": 0.08, "RPBE": -0.07}, "agreement": "The slab's 3 methods with dispersion agree on the sign, and span 0.03 eV. RPBE, without dispersion, has the opposite sign to r²SCAN+rVV10."}, {"quantity": "reaction energy before anything leaves", "definition": "The energy of the path's end less that of the reactants apart.", "eV": {"r²SCAN+rVV10": -0.24, "CCSD(T) on a cluster": -0.17, "HSE06-D3(BJ)": -0.22, "rev-vdW-DF2": -0.16, "RPBE": -0.01, "ωB97M-V on a cluster": -0.19}, "agreement": "The slab's 3 methods with dispersion agree on the sign, and span 0.08 eV, or 33% of r²SCAN+rVV10's value.", "zero_point_term_to_add_eV": {"r²SCAN+rVV10": 0.13}}, {"quantity": "desorption energy of what leaves", "definition": "The energy of the products apart less that of the path's end. It includes the surface's relaxation afterwards, and no barrier to it was searched for.", "eV": {"r²SCAN+rVV10": 0.36, "CCSD(T) on a cluster": 0.33, "HSE06-D3(BJ)": 0.34, "rev-vdW-DF2": 0.33, "RPBE": 0.0, "ωB97M-V on a cluster": 0.33}, "agreement": "The slab's 3 methods with dispersion agree on the sign, and span 0.03 eV, or 8% of r²SCAN+rVV10's value."}], "notes": ["No rate is given, since the barrier or the vibrations that were calculated don't support one.", "HSE06-D3(BJ)'s exact exchange is on VASP's coarser grid (PRECFOCK = Fast). "], "states": {"about": "All of these are r²SCAN+rVV10's, unless a key names another method. An atom's number is its place in the cell, and a bonded neighbour is any atom within about 1.3 times the sum of the covalent radii, which at a saddle can be a mere contact. Energies count from the surface before the step, with any arriving gas far away. An imaginary wavenumber is from DFT's curvature along a direction that the optimiser's model gave, so its size is roughly a lower limit. Stiff vibrations are the harmonic ones above 1300 cm⁻¹, of the atoms around the reacting bonds alone. A slab's gap and edges are those of the whole thin slab at its k-points, surface states and underside included, so they aren't the material's own. Where a molecule has no bound empty level, its LUMO is a state of its box. The dipole is the whole cell's, and is positive where its positive end is on top. Bader's charges are from VASP's smooth valence density, in basins that critic2 found, and in tests lay up to 0.23 e from those of our DFT code (about 6% of Si's, and 10% of H's). ", "in_order": [{"state": "the surface before the step", "is": "a minimum", "lengths_Å": {"H100–O111": 1.66, "O99–H100": 0.99, "Si101–O111": 1.67}, "stiff_vibrations_per_cm": [3195], "bonded_neighbours_Å": {"O99": "H100 0.99, Si79 1.62", "H100": "O99 0.99", "Si101": "O92 1.64, O111 1.67, C102 1.84, C106 1.85", "O111": "C110 1.44, Si101 1.67"}, "bader_charges_e": {"O99": -1.51, "H100": 0.7, "Si101": 3.01, "O111": -1.39}, "gap_eV": {"r²SCAN+rVV10": 6.02, "HSE06-D3(BJ)": 6.94}, "band_edges_from_the_vacuum_eV": {"r²SCAN+rVV10": {"highest_filled": -7.73, "lowest_empty": -1.72}, "HSE06-D3(BJ)": {"highest_filled": -8.44, "lowest_empty": -1.5}}, "dipole_e_Å": -0.35}, {"state": "the arriving gas", "is": "a molecule of H₂O", "lengths_Å": {"O115–H116": 0.96}, "stiff_vibrations_per_cm": [1629, 3778, 3882], "bonded_neighbours_Å": {"O115": "H116 0.96, H117 0.96", "H116": "O115 0.96"}, "bader_charges_e": {"O115": -1.25, "H116": 0.62}, "homo_lumo_gap_eV": {"r²SCAN+rVV10": 7.19, "HSE06-D3(BJ)": 7.95}}, {"state": "the adsorbed complex", "is": "a minimum off the path, the lowest that was found with the gas whole, which may lie at another site", "energy_eV": -0.47, "lengths_Å": {"O115–H116": 0.98, "O115–H96": 1.67, "H116–O99": 1.83}, "stiff_vibrations_per_cm": [1638, 3197, 3506, 3827], "bonded_neighbours_Å": {"H96": "O95 1.00", "O99": "H100 0.99, Si79 1.61", "O115": "H117 0.96, H116 0.98", "H116": "O115 0.98"}, "bader_charges_e": {"H96": 0.7, "O99": -1.52, "O115": -1.3, "H116": 0.68, "sum over the atoms from the gas": 0.02}, "gap_eV": {"r²SCAN+rVV10": 6.02, "HSE06-D3(BJ)": 6.92}, "dipole_e_Å": -0.24}, {"state": "the path's start", "is": "a minimum", "energy_eV": -0.42, "lengths_Å": {"Si101–O115": 4.41, "H116–O99": 1.83, "H100–O111": 1.67, "O115–H116": 0.98, "O99–H100": 0.99, "Si101–O111": 1.67}}, {"state": "the saddle", "is": "a saddle", "energy_eV": 0.69, "lengths_Å": {"Si101–O115": 1.84, "H116–O99": 1.56, "H100–O111": 1.37, "O115–H116": 1.01, "O99–H100": 1.08, "Si101–O111": 1.84}, "angles_deg": {"H116–O115–Si101": 120, "O111–Si101–O115": 78, "O115–H116–O99": 155, "H100–O99–H116": 78, "O99–H100–O111": 158, "Si101–O111–H100": 116}, "stiff_vibrations_per_cm": [1676, 1983, 2973, 3318], "bonded_neighbours_Å": {"O99": "H100 1.08, Si79 1.60", "H100": "O99 1.08", "Si101": "O92 1.76, O111 1.84, O115 1.84, C102 1.86, C106 1.88", "O111": "C110 1.42, Si101 1.84", "O115": "H117 0.99, H116 1.01, Si101 1.84", "H116": "O115 1.01"}, "bader_charges_e": {"O99": -1.52, "H100": 0.68, "Si101": 3.02, "O111": -1.33, "O115": -1.45, "H116": 0.72}, "gap_eV": {"r²SCAN+rVV10": 4.8, "HSE06-D3(BJ)": 5.75}, "dipole_e_Å": -0.27}, {"state": "the path's end", "is": "a minimum", "energy_eV": -0.24, "lengths_Å": {"Si101–O115": 1.66, "H116–O99": 0.99, "H100–O111": 0.97, "O115–H116": 1.61, "O99–H100": 1.9, "Si101–O111": 3.61}, "stiff_vibrations_per_cm": [1430, 3154, 3553, 3646], "bonded_neighbours_Å": {"O99": "H116 0.99, Si79 1.60", "H100": "O111 0.97", "Si101": "O92 1.66, O115 1.66, C102 1.84, C106 1.84", "O111": "H100 0.97, C110 1.42", "O115": "H117 0.97, Si101 1.66", "H116": "O99 0.99"}, "bader_charges_e": {"O99": -1.52, "H100": 0.64, "Si101": 3.02, "O111": -1.2, "O115": -1.51, "H116": 0.71}, "gap_eV": {"r²SCAN+rVV10": 4.44, "HSE06-D3(BJ)": 5.59}, "dipole_e_Å": -0.54}, {"state": "the surface after the step", "is": "a minimum", "lengths_Å": {"Si101–O115": 1.66, "H116–O99": 0.98, "O115–H116": 1.68}, "stiff_vibrations_per_cm": [3348, 3520], "bonded_neighbours_Å": {"O99": "H116 0.98, Si79 1.59", "Si101": "O92 1.65, O115 1.66, C106 1.84, C102 1.85", "O115": "H117 0.98, Si101 1.66", "H116": "O99 0.98"}, "bader_charges_e": {"O99": -1.53, "Si101": 3.02, "O115": -1.51, "H116": 0.72}, "gap_eV": {"r²SCAN+rVV10": 5.79, "HSE06-D3(BJ)": 6.68}, "band_edges_from_the_vacuum_eV": {"r²SCAN+rVV10": {"highest_filled": -7.43, "lowest_empty": -1.65}, "HSE06-D3(BJ)": {"highest_filled": -8.13, "lowest_empty": -1.44}}, "dipole_e_Å": -0.29}, {"state": "the leaving gas", "is": "a molecule of CH₄O", "lengths_Å": {"H100–O111": 0.96}, "stiff_vibrations_per_cm": [1355, 3799], "bonded_neighbours_Å": {"H100": "O111 0.96", "O111": "H100 0.96, C110 1.42"}, "bader_charges_e": {"H100": 0.6, "O111": -1.16}, "homo_lumo_gap_eV": {"r²SCAN+rVV10": 6.39, "HSE06-D3(BJ)": 7.06}}]}, "structures": {"about": "Positions in Å of the reacting groups and the atoms that hold them, with the vacuum along +z. The slab is periodic in its plane, so two bonded atoms may be printed a cell apart. The minima and saddles are r²SCAN+rVV10's.", "the path's start": "Si79 11.23 6.48 14.88; O92 11.19 1.01 15.81; O99 11.32 5.18 15.84; H100 11.90 4.40 15.68; Si101 12.51 1.64 16.55; C102 12.08 2.04 18.29; C106 13.94 0.48 16.42; C110 14.22 3.55 15.75; O111 12.88 3.04 15.71; H112 14.20 4.61 15.47; H113 14.86 3.02 15.03; H114 14.66 3.47 16.75; O115 9.40 4.52 17.74; H116 10.20 4.64 17.20; H117 9.10 3.62 17.57", "the saddle": "Si79 11.23 6.61 14.94; O92 10.98 0.88 15.91; O99 11.26 5.43 16.01; H100 12.03 4.84 16.49; Si101 11.98 2.11 16.67; C102 12.08 1.30 18.34; C106 13.37 1.89 15.44; C110 13.92 4.00 17.57; O111 12.59 3.78 17.14; H112 13.93 4.81 18.31; H113 14.58 4.28 16.74; H114 14.34 3.10 18.04; O115 10.44 3.13 16.59; H116 10.50 4.10 16.36; H117 9.55 2.76 16.39", "the path's end": "Si79 11.24 6.60 14.92; O92 11.20 0.70 15.78; O99 11.50 5.47 16.02; H100 12.28 5.26 17.74; Si101 11.72 1.97 16.71; C102 11.88 1.38 18.44; C106 13.26 2.66 15.98; C110 13.99 5.63 18.57; O111 12.77 4.92 18.51; H112 13.84 6.70 18.75; H113 14.58 5.52 17.64; H114 14.57 5.22 19.39; O115 10.54 3.14 16.56; H116 11.01 4.61 16.11; H117 9.60 2.90 16.61"}, "run_times": ["search for the lowest product with the learned potential PET-MAD and D3(BJ), 2 runs (117 to 120 atoms): 404 to 736 s each on 16 vCPUs (AMD EPYC, Intel Xeon).", "first guesses at the step's saddles with the learned potential PET-MAD and D3(BJ), 2 runs (117 to 120 atoms): 419 to 540 s each on 16 vCPUs (AMD EPYC, Intel Xeon).", "relaxations with a learned potential, and not DFT, 3 runs (111 to 117 atoms): 29 to 69 s each on one shared H100.", "checks of the proposed structures with the learned potential PET-MAD and D3(BJ), 3 runs (117 to 120 atoms): 51 to 275 s each on 8 vCPUs (AMD EPYC).", "search for the step's paths with the learned potential PET-MAD and D3(BJ) (117 atoms): 5,514 s on 16 vCPUs (AMD EPYC).", "searches for saddles and their ends with a learned potential, and not DFT, 3 runs (117 atoms): 32 to 110 s each on one shared H100.", "single points of a molecule or a capped cluster in HSE06-D3(BJ), ωB97M-V, r²SCAN+rVV10, in a triple-zeta basis, in PySCF, 7 runs (3 to 25 atoms): 15 to 412 s each on 8 vCPUs (AMD EPYC).", "CCSD(T) of a molecule or a capped cluster in a triple-zeta basis, with MP2 in a quadruple-zeta one, in PySCF, 5 runs (19 to 25 atoms): 221 to 1,602 s each on 16 vCPUs (AMD EPYC, Intel Xeon).", "CCSD(T) of a molecule or a capped cluster in a triple-zeta basis, with MP2 in a quadruple-zeta one, in PySCF, 2 runs (3 to 6 atoms): 9 to 14 s each on 8 vCPUs (AMD EPYC)."]}